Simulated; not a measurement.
{"material": "amorphous SiO₂/largely crystalline HfO₂ with an oxide layer of 50% Dy and 50% Po", "family": "dipole layers between amorphous silica and largely crystalline hafnia", "design": {"dopant": "Dy", "codopant": "Po", "share": 50}, "added_cations_1e14_per_cm2": {"Dy": 3.63, "Po": 3.63}, "method": "Learned potentials made this structure. NEP89 quenched the two films, and PET-MAD relaxed them, and then, with every mass set to 25 u, melted the middle of the stack at 5000 K, held it at 3200 K for 4.5 ps, cooled it to 1400 K in 9 ps and then to 100 K, and relaxed it. r²SCAN in our DFT code at 500 eV (PAW, Γ point, dipole correction) then relaxed it for up to 12 steps, towards 0.12 eV/Å. Atoms tagged 0 stayed where the potentials put them, and those tagged 2 moved as one body. The undoped stacks' and crystalline oxides' values were calculated beforehand in our DFT code, with the same PAW files. A threshold shift is the vacuum step of a blank, which is the same stack with a layer of HfO₂, less this stack's. The learned potential is poor for open 4f shells, so it melted Y in place of Dy, and only the DFT relaxation tells the two apart. There Dy is trivalent, with its 4f electrons held in the core, so their levels are left out of the gap.", "check_against_measurements": "This method missed its check: for six elements, differences between mean shifts were 0.32 V off, where 0.25 was allowed and predicting no change gives 0.44. That supports a large change's direction, and not its size. The other quantities are unchecked. Measured with Dy alone, in other stacks: about −0.25 V from a 1 nm cap, of which an unknown share reached the interface (Van Elshocht et al., Journal of Vacuum Science and Technology B 27, 209, 2009). No measured shift was compared for Po.", "limits": "There is no silicon channel, gate metal or fixed charge, and the layer was put at the interface by hand. The potentials have no explicit long-range electrostatics. PET-MAD's energies favour large dipoles more than r²SCAN's do, so it probably exaggerates differences between layers. The slab's free faces can set its gap. The melt's height is fixed by an assumed volume for each oxide, which the added thickness mostly repeats.", "note": "This is one small glass. Its step scatters from glass to glass by 0.6 to 1.2 V, depending on the layer, so only the mean of many is a prediction. A state's shares are as our DFT code divides it among the atoms, and another division would give other shares.", "caution": "Some of these results are doubtful; see the notes after them.", "zero_of_the_shifts": "The blank only adds HfO₂ to HfO₂, which should shift nothing, yet its vacuum step lies 0.26 ± 0.05 V from that of the stack with no layer, for an unknown cause. So the zero of these shifts is unsure by about that much, and those from the blank were mostly more negative than the measured ones.", "threshold_shift_of_all_cells_V": {"mean": -0.681, "standard_error": 0.073, "cells": 126, "mean_from_the_stack_with_no_layer": -0.402}, "r2SCAN": {"vacuum_step_hafnia_less_silica_eV": -0.514, "slab_gap_eV": 2.855, "highest_filled_state_shares": {"Si": 0.01, "O": 0.95, "Hf": 0.03, "Dy": 0.01, "Po": 0.0}, "lowest_empty_state_shares": {"Si": 0.01, "O": 0.5, "Hf": 0.01, "Dy": 0.02, "Po": 0.46}, "threshold_shift_V": -1.026, "largest_force_left_eV_per_angstrom": 0.68, "dopants": {"Dy": {"effective_coordination_number": 5.49, "oxygen_bond_angstrom": 2.267, "share_of_its_oxygens_on_Si": 0.15, "share_of_its_oxygens_on_Hf": 0.85}, "Po": {"effective_coordination_number": 3.6, "oxygen_bond_angstrom": 2.078, "share_of_its_oxygens_on_Si": 0.62, "share_of_its_oxygens_on_Hf": 0.15}}, "Si_O_Si_bridges": 40, "oxygens_on_one_Si": 16, "O_O_bonds": 0}, "structure_from_the_learned_potentials": {"cell_angstrom": [10.5, 10.5, 30.0], "elements": "Si O Si O O O O Si Si Si O Si Si O O O O O Si O O O Si Si O O Si O O Si Si O Si O O O O O Si O O Si O O O O O Si Si O O O O Si Si O O O O O O Si Si O O O O Si O Si O O O Hf Hf O Hf Hf O Hf Hf O O O O O O O O O Hf Hf Hf O O O O O O O Hf Hf Hf Hf O O O O Hf O O O Hf O O Hf O O O O O Hf O O O O O Hf O O O O Hf O Hf Hf Hf Hf O O O O O Hf Dy O O O Dy Po O O O Po O O O Dy Dy Po O O O O Po O", "tags": "1111100100001101100111010101011000010011100001010010110000011100101110112221112112112111112221111212111212121111121222121121221211121111121112211111111111111111111111", "positions_angstrom": [[7.373, 5.667, 10.015], [8.629, 9.961, 12.316], [1.716, 4.252, 10.777], [4.246, 2.248, 14.809], [7.148, 0.427, 9.914], [4.228, 0.771, 6.214], [3.615, 0.023, 8.569], [10.284, 6.527, 10.324], [8.544, 1.323, 6.33], [1.654, 8.799, 6.834], [7.317, 7.693, 6.311], [6.32, 3.353, 6.366], [0.293, 2.942, 13.074], [5.613, 10.018, 19.395], [10.498, 6.438, 8.755], [6.322, 6.056, 11.179], [7.406, 4.004, 9.882], [3.289, 8.769, 6.665], [4.272, 9.977, 7.184], [4.726, 10.349, 10.939], [0.745, 10.041, 12.506], [7.022, 8.425, 13.683], [1.027, 1.058, 6.045], [6.008, 3.383, 9.262], [3.034, 5.487, 8.231], [5.258, 2.309, 10.171], [7.544, 6.204, 6.954], [8.78, 6.119, 10.653], [8.376, 9.32, 8.194], [3.181, 10.416, 11.538], [3.854, 0.678, 14.54], [3.107, 3.1, 7.34], [0.102, 6.146, 7.175], [7.594, 2.522, 5.781], [7.888, 10.376, 5.914], [3.306, 0.675, 12.963], [9.104, 5.886, 6.647], [1.35, 9.315, 8.376], [2.076, 9.769, 16.772], [9.79, 0.196, 10.133], [0.793, 5.539, 11.113], [2.081, 4.222, 7.875], [1.308, 1.248, 7.651], [0.946, 4.78, 6.868], [2.177, 1.953, 5.267], [1.516, 3.269, 12.023], [8.712, 1.345, 7.974], [5.906, 0.958, 10.823], [7.343, 9.203, 6.914], [6.665, 4.953, 6.373], [2.626, 0.185, 15.507], [1.139, 9.95, 5.787], [2.965, 8.808, 11.831], [3.938, 5.605, 9.553], [8.544, 0.18, 9.098], [5.803, 9.532, 7.306], [6.145, 2.661, 7.844], [0.892, 7.412, 6.526], [7.179, 6.339, 8.533], [9.615, 4.032, 13.28], [1.398, 3.698, 9.285], [9.942, 0.202, 11.761], [2.012, 0.276, 8.762], [4.918, 3.121, 5.529], [3.258, 4.75, 10.78], [10.025, 1.533, 5.685], [2.118, 0.55, 10.405], [8.507, 9.068, 13.669], [5.2, 4.744, 9.095], [3.613, 2.255, 6.04], [4.175, 7.133, 9.978], [6.336, 1.419, 12.278], [1.954, 9.617, 22.884], [8.96, 7.946, 24.014], [0.221, 5.509, 22.406], [0.138, 6.182, 20.432], [8.962, 2.582, 21.762], [8.113, 1.331, 16.182], [8.969, 4.519, 22.911], [9.374, 8.92, 17.027], [5.753, 8.083, 20.278], [7.21, 6.7, 24.142], [3.652, 3.423, 21.583], [7.113, 1.122, 21.521], [5.458, 1.553, 23.588], [1.639, 0.227, 18.053], [5.405, 3.556, 19.757], [9.435, 10.099, 18.849], [5.137, 10.262, 14.909], [9.996, 1.409, 16.938], [3.701, 0.218, 23.421], [7.202, 0.217, 23.433], [5.457, 7.954, 24.008], [7.632, 9.01, 20.346], [0.164, 3.654, 21.352], [8.13, 7.61, 16.156], [3.274, 5.608, 20.432], [3.712, 9.14, 24.724], [6.176, 4.808, 17.118], [8.96, 1.549, 23.604], [0.181, 1.434, 18.939], [0.09, 3.339, 16.177], [3.401, 3.527, 19.399], [3.72, 5.512, 22.404], [3.732, 8.47, 20.332], [1.959, 1.553, 23.586], [1.771, 6.548, 18.314], [1.949, 7.047, 22.207], [6.636, 5.04, 19.077], [3.864, 0.938, 21.539], [8.87, 1.94, 19.756], [7.494, 9.955, 17.221], [1.8, 2.606, 21.925], [5.471, 4.526, 22.901], [0.744, 8.816, 20.424], [0.199, 0.215, 23.431], [5.451, 7.046, 22.202], [3.71, 6.698, 24.145], [8.665, 3.339, 15.946], [0.206, 9.135, 24.733], [3.541, 4.468, 17.756], [7.462, 0.358, 19.239], [7.2, 9.138, 24.733], [3.986, 1.9, 18.332], [1.97, 4.523, 22.903], [0.211, 6.695, 24.151], [7.282, 3.694, 21.322], [7.225, 5.51, 22.404], [8.485, 5.046, 18.332], [9.573, 7.469, 18.425], [0.96, 2.642, 14.496], [5.459, 9.618, 22.872], [6.426, 8.841, 15.61], [5.351, 7.338, 15.803], [10.496, 5.54, 18.371], [9.448, 8.092, 20.334], [5.535, 2.643, 21.821], [1.956, 7.949, 24.013], [8.669, 9.95, 15.045], [7.188, 6.334, 20.549], [0.168, 1.127, 21.616], [8.963, 7.042, 22.206], [8.954, 9.613, 22.887], [2.104, 7.348, 20.14], [3.886, 6.56, 17.127], [0.534, 3.48, 18.19], [5.486, 6.799, 18.773], [9.665, 7.915, 13.626], [3.482, 0.079, 19.444], [1.05, 8.051, 12.801], [3.746, 4.886, 15.333], [0.181, 7.971, 10.947], [3.234, 8.835, 17.396], [4.291, 4.283, 13.594], [9.948, 1.734, 12.299], [6.357, 4.335, 14.036], [4.107, 6.402, 12.982], [7.95, 5.439, 16.085], [4.989, 2.998, 16.798], [5.078, 7.656, 11.793], [10.358, 5.339, 16.34], [7.556, 1.771, 14.354], [1.938, 2.094, 19.938], [6.863, 1.832, 17.638], [7.61, 3.041, 12.864], [0.725, 8.997, 16.277]]}, "structure_after_r2SCAN": {"cell_angstrom": [10.5, 10.5, 30.0], "elements": "Si O Si O O O O Si Si Si O Si Si O O O O O Si O O O Si Si O O Si O O Si Si O Si O O O O O Si O O Si O O O O O Si Si O O O O Si Si O O O O O O Si Si O O O O Si O Si O O O Hf Hf O Hf Hf O Hf Hf O O O O O O O O O Hf Hf Hf O O O O O O O Hf Hf Hf Hf O O O O Hf O O O Hf O O Hf O O O O O Hf O O O O O Hf O O O O Hf O Hf Hf Hf Hf O O O O O Hf Dy O O O Dy Po O O O Po O O O Dy Dy Po O O O O Po O", "tags": "1111100100001101100111010101011000010011100001010010110000011100101110112221112112112111112221111212111212121111121222121121221211121111121112211111111111111111111111", "positions_angstrom": [[7.386, 5.699, 10.034], [8.493, 9.828, 12.212], [1.622, 4.222, 10.724], [3.71, 2.235, 14.936], [7.115, 0.375, 9.869], [4.228, 0.771, 6.214], [3.615, 0.023, 8.569], [10.29, 6.565, 10.327], [8.544, 1.323, 6.33], [1.654, 8.799, 6.834], [7.317, 7.693, 6.311], [6.32, 3.353, 6.366], [-0.013, 3.028, 12.911], [5.302, 9.812, 19.335], [10.498, 6.438, 8.755], [6.312, 6.114, 11.169], [7.45, 4.047, 9.867], [3.289, 8.769, 6.665], [4.272, 9.977, 7.184], [4.728, 10.43, 11.035], [0.585, 10.108, 12.546], [6.778, 8.382, 13.561], [1.027, 1.058, 6.045], [6.068, 3.384, 9.287], [3.034, 5.487, 8.231], [5.404, 2.349, 10.313], [7.544, 6.204, 6.954], [8.778, 6.206, 10.651], [8.376, 9.32, 8.194], [3.144, 10.452, 11.534], [3.455, 0.664, 14.541], [3.107, 3.1, 7.34], [0.102, 6.146, 7.175], [7.594, 2.522, 5.781], [7.888, 10.376, 5.914], [3.117, 0.773, 12.922], [9.104, 5.886, 6.647], [1.35, 9.315, 8.376], [1.7, 9.635, 16.674], [9.76, 0.229, 10.155], [0.816, 5.574, 11.082], [2.081, 4.222, 7.875], [1.308, 1.248, 7.651], [0.946, 4.78, 6.868], [2.177, 1.953, 5.267], [1.266, 3.188, 11.879], [8.712, 1.345, 7.974], [5.998, 0.949, 10.906], [7.343, 9.203, 6.914], [6.665, 4.953, 6.373], [2.178, 0.025, 15.356], [1.139, 9.95, 5.787], [2.9, 8.864, 11.856], [3.908, 5.542, 9.576], [8.544, 0.18, 9.098], [5.803, 9.532, 7.306], [6.145, 2.661, 7.844], [0.892, 7.412, 6.526], [7.179, 6.339, 8.533], [9.35, 4.14, 12.962], [1.333, 3.688, 9.227], [9.765, 0.212, 11.789], [2.012, 0.276, 8.762], [4.918, 3.121, 5.529], [3.198, 4.633, 10.757], [10.025, 1.533, 5.685], [2.104, 0.571, 10.384], [8.286, 8.992, 13.593], [5.185, 4.704, 9.13], [3.613, 2.255, 6.04], [4.092, 7.076, 9.991], [6.64, 1.28, 12.328], [1.65, 9.37, 22.788], [8.656, 7.698, 23.918], [-0.084, 5.262, 22.31], [-0.19, 5.933, 20.327], [8.683, 2.374, 21.716], [7.761, 1.115, 16.215], [8.665, 4.272, 22.816], [9.015, 8.725, 16.972], [5.434, 7.882, 20.192], [6.906, 6.453, 24.046], [3.359, 3.216, 21.441], [6.806, 0.848, 21.397], [5.154, 1.306, 23.493], [1.289, 0.115, 17.931], [5.118, 3.414, 19.642], [9.077, 10.019, 18.644], [4.701, 10.173, 14.88], [9.653, 1.462, 16.86], [3.397, -0.029, 23.325], [6.898, -0.03, 23.337], [5.153, 7.707, 23.912], [7.338, 8.781, 20.253], [-0.12, 3.423, 21.258], [7.789, 7.499, 15.957], [2.958, 5.404, 20.315], [3.408, 8.893, 24.628], [5.908, 4.607, 16.972], [8.656, 1.302, 23.509], [-0.121, 1.327, 18.858], [-0.162, 3.226, 16.042], [3.099, 3.357, 19.238], [3.416, 5.265, 22.309], [3.408, 8.265, 20.231], [1.655, 1.306, 23.491], [1.452, 6.367, 18.219], [1.645, 6.799, 22.112], [6.303, 4.879, 18.939], [3.524, 0.726, 21.449], [8.605, 1.785, 19.724], [7.093, 9.753, 17.066], [1.529, 2.362, 21.83], [5.166, 4.279, 22.806], [0.362, 8.574, 20.332], [-0.105, -0.032, 23.336], [5.146, 6.798, 22.106], [3.406, 6.451, 24.049], [8.408, 3.159, 15.425], [-0.098, 8.888, 24.637], [3.372, 4.242, 17.564], [7.162, 0.183, 19.297], [6.895, 8.891, 24.637], [3.744, 1.684, 18.28], [1.665, 4.276, 22.807], [-0.094, 6.447, 24.055], [6.964, 3.42, 21.291], [6.921, 5.263, 22.308], [8.175, 4.828, 18.202], [9.203, 7.27, 18.332], [0.704, 2.768, 14.337], [5.155, 9.371, 22.776], [6.047, 8.746, 15.479], [4.984, 7.25, 15.708], [10.196, 5.348, 18.299], [9.094, 7.792, 20.298], [5.208, 2.416, 21.745], [1.652, 7.702, 23.917], [8.369, 9.982, 14.903], [6.908, 6.11, 20.441], [-0.115, 0.9, 21.528], [8.659, 6.795, 22.11], [8.65, 9.366, 22.791], [1.784, 7.148, 20.068], [3.521, 6.42, 17.051], [0.352, 3.38, 18.078], [5.185, 6.632, 18.658], [9.513, 7.909, 13.602], [3.159, -0.114, 19.35], [0.914, 8.164, 12.845], [2.894, 5.252, 15.136], [0.188, 8.002, 10.958], [2.865, 8.716, 17.305], [3.815, 4.396, 13.692], [9.648, 1.7, 12.386], [5.864, 4.473, 14.111], [3.944, 6.378, 12.882], [7.669, 5.349, 16.017], [4.879, 2.67, 16.77], [4.99, 7.62, 11.767], [9.971, 5.17, 16.263], [6.471, 1.842, 14.899], [1.647, 1.906, 19.819], [6.692, 1.637, 17.765], [7.289, 2.999, 13.441], [0.352, 8.846, 16.2]]}, "notes_on_the_results": {"known_limit": "Where our DFT code holds a lanthanide's 4f shell in the core, it uses pslibrary's PAW files with an added f projector. That projector was set by agreement with VASP, so a repeat in VASP isn't wholly independent. "}, "run_times": ["melt and quench of 2 cells with the learned potential PET-MAD, 64 runs (166 atoms): 2,064 to 7,037 s each on 4 vCPUs (AMD EPYC, Intel Xeon).", "r²SCAN relaxation in our DFT code, 128 runs (166 atoms): 518 to 2,985 s each on 16 vCPUs (AMD EPYC, Intel Xeon).", "HSE06 single point in our DFT code, 4 runs (166 atoms): 875 to 1,582 s each on 16 vCPUs (AMD EPYC, Intel Xeon)."]}